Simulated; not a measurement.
{"material": "amorphous P₀.₇Ti₀.₃O₂.₃₅ on Ge₇Sn", "family": "amorphous insulators on silicon, germanium and other cubic channels", "design": {"channel": "Ge7Sn", "host": "P", "guest": "Ti", "share": 0.3, "nitrogen": 0}, "what": "one periodic stack of amorphous P₀.₇Ti₀.₃O₂.₃₅ and Ge₇Sn(001), with two interfaces", "formula": "Sn12Ti12Ge76O110P28", "method": "A stack is periodic, with two abrupt interfaces on Ge₇Sn(001), and has no native oxide, interlayer, hydrogen or fixed charge. The insulator has just enough extra anions to take the electrons of the faces' cut bonds. The channel is an unstrained, ordered cell of eight atoms, and not a random alloy. The insulator was melted and quenched between the faces by the learned potential PET-MAD, with every mass set to 25 u, under restraints that keep the channel whole, its back bonds free of anions, the anions apart and the film unpolarised. Then r²SCAN relaxed it for up to about eight steps at one k-point, with the channel's inner planes held, and lined up the two sides by the potentials at their atoms. The insulator's edges are medians over 6 cells of the glass alone, which PET-MAD quenched and r²SCAN relaxed. They are from PBE0 with 1/ε∞ of exact exchange, in one snapshot of PET-MAD's zero-point and 300 K vibrations. The channel's edges are HSE06's at r²SCAN's lattice, with the valence edge raised as spin–orbit coupling raises r²SCAN's. The code is our DFT code, but for the channel's lattice and spin–orbit shift and the glass's ε∞, which are VASP's.", "check_against_measurements": {"summary": "This method failed its check, against internal photoemission from one group on 12 channels and photoemission from seven groups on silicon. Between channels, a change in the insulator's conduction edge over the channel's valence edge was 0.68 eV off (root mean square), where 0.5 was allowed and predicting no change gives 0.70. A change of insulator was 0.69 eV off for electrons, against 0.64, and 0.87 for holes, against 0.92. Without silica, both were about twice as far off as predicting no change. Against internal photoemission, the conduction edges of insulators other than silica lay 0.5 eV too low on silicon, on average, and 0.5 eV too high on germanium. Barriers for holes were 0.7 eV too high on average, and Al₂O₃'s and HfO₂'s on silicon 0.9 to 2.3 eV too high. Nine of the alloy channels weren't compared, SiGe among them. The channel's gap, which the barrier for electrons subtracts, is unchecked, as are the density, the permittivity and the bonds.", "properties": {}}, "caveats": ["The potential feels no long-range field, and it sets where the ions near the interface end up, and so the interface's dipole. Melting eight pairs again in r²SCAN moved their mean barriers by up to 0.7 eV, and the standard errors leave that out.", "A stack has a gap if r²SCAN gives it over 0.3 eV at its one k-point. The others are averaged in, and the mean is unsound if they are the majority.", "By our own rule, a cell is partly crystallised if its cations' strongest Bragg peak is over half a perfect crystal's. Glassy ones have 0.15 to 0.4 of it, and some lie between.", "The hybrid's gaps of these glasses can miss those of real films by about 2 eV either way. Silica's is 9.9 eV against a measured 8.9 (Afanas'ev and Stesmans, 2000)."], "caution": "Some of these results are doubtful; see the notes after them.", "this_stack": {"electron_barrier_ev": null, "hole_barrier_ev": null, "r2scan_gap_at_one_k_point_ev": 0.067}, "mean_of_all_stacks": {"electron_barrier_ev": null, "hole_barrier_ev": null, "percent_with_a_gap": 40.0}, "partly_crystallised": false, "strongest_bragg_peak_of_the_cations": 0.186, "mean_atom_of_the_channel_faces": {"bonds_to_insulator_anions": 2.375, "bonds_to_insulator_cations": 0.062, "bonds_along_the_face": 0.0, "share_with_under_four_bonds": 0.0}, "largest_force_left_ev_angstrom": 0.144, "quench_ps": 14.4, "structure_from_learned_potential": {"lattice_angstrom": [[11.592, 0.0, 0.0], [0.0, 11.592, 0.0], [0.0, 0.0, 33.296]], "sites_fractional": [["Ge", 0.0014, 0.9418, 0.4443], ["Ge", 0.2707, 0.256, 0.4398], ["Ge", 0.0233, 0.5256, 0.4337], ["Ge", 0.2258, 0.7234, 0.433], ["Ge", 0.5269, 0.0474, 0.4411], ["Ge", 0.7288, 0.2469, 0.4401], ["Ge", 0.4693, 0.4641, 0.4545], ["Ge", 0.7529, 0.7969, 0.4419], ["Ge", 0.1326, 0.3753, 0.3964], ["Sn", 0.3779, 0.1261, 0.3884], ["Ge", 0.1235, 0.8612, 0.3891], ["Sn", 0.3959, 0.6158, 0.3971], ["Ge", 0.6155, 0.3796, 0.3955], ["Sn", 0.8954, 0.1252, 0.4067], ["Ge", 0.6265, 0.8985, 0.3942], ["Sn", 0.8569, 0.6346, 0.3953], ["Ge", 0.0073, 0.2525, 0.3526], ["Ge", 0.2433, 0.9919, 0.3481], ["Ge", 0.9952, 0.7465, 0.3469], ["Ge", 0.253, 0.4977, 0.3503], ["Ge", 0.5083, 0.2586, 0.3467], ["Ge", 0.7599, 0.0105, 0.3511], ["Ge", 0.5097, 0.7607, 0.351], ["Ge", 0.7431, 0.4931, 0.3496], ["Ge", 0.125, 0.125, 0.3061], ["Ge", 0.375, 0.375, 0.3061], ["Ge", 0.125, 0.625, 0.3061], ["Ge", 0.375, 0.875, 0.3061], ["Ge", 0.625, 0.125, 0.3061], ["Ge", 0.875, 0.375, 0.3061], ["Ge", 0.625, 0.625, 0.3061], ["Ge", 0.875, 0.875, 0.3061], ["Ge", 0.0041, 0.9959, 0.264], ["Ge", 0.2459, 0.2541, 0.264], ["Ge", 0.0041, 0.4959, 0.264], ["Ge", 0.2459, 0.7541, 0.264], ["Ge", 0.5041, 0.9959, 0.264], ["Ge", 0.7459, 0.2541, 0.264], ["Ge", 0.5041, 0.4959, 0.264], ["Ge", 0.7459, 0.7541, 0.264], ["Ge", 0.125, 0.375, 0.219], ["Sn", 0.375, 0.125, 0.219], ["Ge", 0.125, 0.875, 0.219], ["Sn", 0.375, 0.625, 0.219], ["Ge", 0.625, 0.375, 0.219], ["Sn", 0.875, 0.125, 0.219], ["Ge", 0.625, 0.875, 0.219], ["Sn", 0.875, 0.625, 0.219], ["Ge", 0.0041, 0.2541, 0.1741], ["Ge", 0.2459, 0.9959, 0.1741], ["Ge", 0.0041, 0.7541, 0.1741], ["Ge", 0.2459, 0.4959, 0.1741], ["Ge", 0.5041, 0.2541, 0.1741], ["Ge", 0.7459, 0.9959, 0.1741], ["Ge", 0.5041, 0.7541, 0.1741], ["Ge", 0.7459, 0.4959, 0.1741], ["Ge", 0.125, 0.125, 0.132], ["Ge", 0.375, 0.375, 0.132], ["Ge", 0.125, 0.625, 0.132], ["Ge", 0.375, 0.875, 0.132], ["Ge", 0.625, 0.125, 0.132], ["Ge", 0.875, 0.375, 0.132], ["Ge", 0.625, 0.625, 0.132], ["Ge", 0.875, 0.875, 0.132], ["Ge", 0.0045, 0.9965, 0.0929], ["Ge", 0.2489, 0.2495, 0.0876], ["Ge", 0.0012, 0.5005, 0.0873], ["Ge", 0.2438, 0.757, 0.0888], ["Ge", 0.4987, 0.997, 0.0899], ["Ge", 0.749, 0.2547, 0.0903], ["Ge", 0.4936, 0.5054, 0.0899], ["Ge", 0.7553, 0.7466, 0.0894], ["Ge", 0.1228, 0.3687, 0.0446], ["Sn", 0.3608, 0.1032, 0.0388], ["Ge", 0.1386, 0.9028, 0.0483], ["Sn", 0.3629, 0.6234, 0.039], ["Ge", 0.6115, 0.3724, 0.0503], ["Sn", 0.8634, 0.1079, 0.0468], ["Ge", 0.6247, 0.8718, 0.0504], ["Sn", 0.8616, 0.6159, 0.035], ["Ge", 0.0023, 0.2321, 0.0041], ["Ge", 0.3087, 0.9559, 0.9783], ["Ge", 0.9983, 0.7886, 0.0049], ["Ge", 0.2252, 0.4822, 0.989], ["Ge", 0.5344, 0.2213, 0.005], ["Ge", 0.7039, 0.0109, 1.0], ["Ge", 0.5373, 0.7399, 0.0006], ["Ge", 0.6637, 0.4982, 0.9919], ["O", 0.1588, 0.7074, 0.7248], ["O", 0.4585, 0.1289, 0.849], ["O", 0.1112, 0.6218, 0.8655], ["O", 0.3718, 0.3487, 0.4638], ["P", 0.8389, 0.6464, 0.6343], ["P", 0.5213, 0.9324, 0.937], ["P", 0.1406, 0.7539, 0.8697], ["O", 0.2528, 0.78, 0.8491], ["O", 0.6932, 0.8897, 0.4878], ["O", 0.9278, 0.4483, 0.9062], ["O", 0.1421, 0.588, 0.7913], ["Ti", 0.9222, 0.3564, 0.8015], ["O", 0.7058, 0.8886, 0.8332], ["P", 0.8621, 0.9006, 0.9287], ["O", 0.7873, 0.6481, 0.679], ["O", 0.6317, 0.3447, 0.5628], ["O", 0.1069, 0.6878, 0.982], ["O", 0.0546, 0.0626, 0.7485], ["O", 0.3977, 0.5709, 0.4917], ["O", 0.4365, 0.3336, 0.8221], ["O", 0.2238, 0.3644, 0.6626], ["O", 0.5229, 0.4954, 0.9629], ["Ti", 0.5709, 0.0016, 0.845], ["O", 0.7424, 0.6689, 0.7496], ["O", 0.8154, 0.5519, 0.5515], ["O", 0.0408, 0.582, 0.5648], ["O", 0.1674, 0.7678, 0.9159], ["Ti", 0.7116, 0.7551, 0.7984], ["O", 0.7483, 0.4531, 0.9488], ["O", 0.3565, 0.0622, 0.6904], ["O", 0.3701, 0.2839, 0.7116], ["O", 0.2628, 0.8132, 0.4763], ["O", 0.9379, 0.3502, 0.5385], ["O", 0.6622, 0.6508, 0.9931], ["O", 0.9965, 0.2295, 0.8234], ["P", 0.526, 0.8571, 0.7422], ["O", 0.0787, 0.9226, 0.4928], ["O", 0.5077, 0.7914, 0.517], ["O", 0.2631, 0.9053, 0.6448], ["O", 0.1649, 0.2328, 0.723], ["O", 0.4358, 0.6224, 0.8394], ["P", 0.1463, 0.0908, 0.9435], ["Ti", 0.0828, 0.5413, 0.7377], ["Ti", 0.4401, 0.1312, 0.7337], ["O", 0.3913, 0.9538, 0.9301], ["O", 0.7618, 0.9447, 0.9549], ["P", 0.6283, 0.7848, 0.5054], ["O", 0.6767, 0.1646, 0.9985], ["Ti", 0.8681, 0.8746, 0.8498], ["P", 0.7563, 0.9287, 0.7122], ["O", 0.9941, 0.4291, 0.7589], ["Ti", 0.1877, 0.638, 0.5711], ["O", 0.5984, 0.4543, 0.8607], ["O", 0.0729, 0.5082, 0.6808], ["O", 0.2038, 0.5579, 0.623], ["P", 0.0734, 0.138, 0.7088], ["P", 0.4471, 0.3948, 0.9483], ["P", 0.9269, 0.3402, 0.4919], ["O", 0.5994, 0.5631, 0.5539], ["P", 0.8367, 0.6942, 0.7197], ["Ti", 0.9486, 0.4683, 0.5775], ["O", 0.2724, 0.5976, 0.9477], ["O", 0.8779, 0.522, 0.6267], ["O", 0.0612, 0.3979, 0.6142], ["O", 0.4322, 0.4398, 0.5504], ["O", 0.577, 0.4301, 0.4939], ["P", 0.7076, 0.5173, 0.8491], ["O", 0.9394, 0.9751, 0.806], ["O", 0.514, 0.281, 0.9531], ["Ti", 0.113, 0.1823, 0.8554], ["P", 0.0232, 0.375, 0.9295], ["O", 0.1422, 0.0575, 0.6794], ["O", 0.2465, 0.1632, 0.9562], ["O", 0.2637, 0.2273, 0.8446], ["O", 0.409, 0.4166, 0.9051], ["O", 0.3045, 0.7822, 0.7739], ["Ti", 0.719, 0.1493, 0.7646], ["O", 0.7949, 0.3216, 0.4827], ["O", 0.8989, 0.8326, 0.4543], ["O", 0.2267, 0.5107, 0.5354], ["O", 0.6692, 0.6237, 0.8254], ["O", 0.9492, 0.641, 0.7305], ["O", 0.7991, 0.4453, 0.8286], ["O", 0.6664, 0.6921, 0.4725], ["O", 0.9588, 0.8633, 0.9577], ["Ti", 0.4261, 0.4699, 0.8528], ["Ti", 0.3964, 0.7642, 0.8198], ["O", 0.2245, 0.4373, 0.7339], ["O", 0.9494, 0.3277, 0.9644], ["O", 0.3752, 0.1601, 0.54], ["O", 0.9681, 0.1852, 0.6927], ["P", 0.1415, 0.5261, 0.8317], ["O", 0.8886, 0.6231, 0.9493], ["O", 0.8584, 0.7518, 0.8148], ["O", 0.6241, 0.1511, 0.4612], ["O", 0.2644, 0.9752, 0.5259], ["O", 0.8967, 0.9893, 0.8965], ["O", 0.766, 0.5735, 0.8878], ["O", 0.1689, 0.9632, 0.9565], ["O", 0.856, 0.83, 0.7168], ["O", 0.2972, 0.793, 0.9763], ["P", 0.7149, 0.6244, 0.5638], ["O", 0.8129, 0.2688, 0.7751], ["O", 0.1027, 0.8657, 0.7751], ["O", 0.1189, 0.4518, 0.9456], ["O", 0.3392, 0.3829, 0.975], ["O", 0.8012, 0.0344, 0.7351], ["P", 0.2018, 0.8084, 0.7474], ["O", 0.485, 0.807, 0.7049], ["P", 0.2511, 0.333, 0.7085], ["O", 0.9589, 0.4665, 0.4784], ["O", 0.7099, 0.9383, 0.6721], ["O", 0.9173, 0.7411, 0.6258], ["P", 0.5678, 0.4294, 0.5402], ["O", 0.4786, 0.9773, 0.7542], ["O", 0.8233, 0.8017, 0.9004], ["O", 0.4327, 0.0203, 0.483], ["O", 0.1419, 0.0471, 0.8174], ["O", 0.5283, 0.7749, 0.7805], ["P", 0.3557, 0.5431, 0.5339], ["O", 0.7095, 0.7445, 0.544], ["O", 0.0331, 0.1235, 0.9657], ["P", 0.0586, 0.9905, 0.7889], ["O", 0.9987, 0.2509, 0.4716], ["O", 0.7167, 0.6512, 0.61], ["P", 0.2591, 0.9787, 0.6797], ["O", 0.1686, 0.7869, 0.5442], ["O", 0.0687, 0.2904, 0.8993], ["P", 0.1917, 0.8716, 0.5098], ["O", 0.238, 0.9142, 0.722], ["O", 0.0455, 0.4409, 0.8353], ["O", 0.3662, 0.1661, 0.782], ["P", 0.8345, 0.5315, 0.926], ["O", 0.2482, 0.1409, 0.477], ["O", 0.5894, 0.9737, 0.9002], ["O", 0.1234, 0.627, 0.4547], ["O", 0.355, 0.6443, 0.5634], ["P", 0.1364, 0.4617, 0.6443], ["O", 0.1229, 0.0789, 0.8979], ["O", 0.586, 0.178, 0.7349], ["P", 0.2122, 0.7115, 0.9554], ["O", 0.5409, 0.8037, 0.9479], ["O", 0.6591, 0.095, 0.8103], ["O", 0.554, 0.0051, 0.9737], ["O", 0.4605, 0.8932, 0.8398], ["O", 0.667, 0.8771, 0.7456], ["P", 0.3833, 0.2119, 0.825], ["O", 0.2599, 0.4793, 0.8432], ["O", 0.0398, 0.8264, 0.8597], ["P", 0.3372, 0.0851, 0.5078]]}, "structure_after_r2scan": {"lattice_angstrom": [[11.592, 0.0, 0.0], [0.0, 11.592, 0.0], [0.0, 0.0, 33.296]], "sites_fractional": [["Ge", 0.9928, 0.9433, 0.4417], ["Ge", 0.2686, 0.2548, 0.4363], ["Ge", 0.0176, 0.5219, 0.4323], ["Ge", 0.2145, 0.7229, 0.4312], ["Ge", 0.5224, 0.0412, 0.4371], ["Ge", 0.7225, 0.2408, 0.4389], ["Ge", 0.4669, 0.4639, 0.4492], ["Ge", 0.7498, 0.7905, 0.4364], ["Ge", 0.1285, 0.3743, 0.3958], ["Sn", 0.3763, 0.1264, 0.3862], ["Ge", 0.1169, 0.8634, 0.3883], ["Sn", 0.3883, 0.6216, 0.3972], ["Ge", 0.6139, 0.3765, 0.3957], ["Sn", 0.8906, 0.1261, 0.4058], ["Ge", 0.6253, 0.8968, 0.3917], ["Sn", 0.8563, 0.6296, 0.3933], ["Ge", 0.0054, 0.2513, 0.3516], ["Ge", 0.2415, 0.9899, 0.3473], ["Ge", 0.9935, 0.7454, 0.3461], ["Ge", 0.2517, 0.4963, 0.3501], ["Ge", 0.5084, 0.2588, 0.3459], ["Ge", 0.7594, 0.0098, 0.3501], ["Ge", 0.5081, 0.7593, 0.3498], ["Ge", 0.7398, 0.49, 0.3488], ["Ge", 0.125, 0.125, 0.3061], ["Ge", 0.375, 0.375, 0.3061], ["Ge", 0.125, 0.625, 0.3061], ["Ge", 0.375, 0.875, 0.3061], ["Ge", 0.625, 0.125, 0.3061], ["Ge", 0.875, 0.375, 0.3061], ["Ge", 0.625, 0.625, 0.3061], ["Ge", 0.875, 0.875, 0.3061], ["Ge", 0.0041, 0.9959, 0.264], ["Ge", 0.2459, 0.2541, 0.264], ["Ge", 0.0041, 0.4959, 0.264], ["Ge", 0.2459, 0.7541, 0.264], ["Ge", 0.5041, 0.9959, 0.264], ["Ge", 0.7459, 0.2541, 0.264], ["Ge", 0.5041, 0.4959, 0.264], ["Ge", 0.7459, 0.7541, 0.264], ["Ge", 0.125, 0.375, 0.219], ["Sn", 0.375, 0.125, 0.219], ["Ge", 0.125, 0.875, 0.219], ["Sn", 0.375, 0.625, 0.219], ["Ge", 0.625, 0.375, 0.219], ["Sn", 0.875, 0.125, 0.219], ["Ge", 0.625, 0.875, 0.219], ["Sn", 0.875, 0.625, 0.219], ["Ge", 0.0041, 0.2541, 0.1741], ["Ge", 0.2459, 0.9959, 0.1741], ["Ge", 0.0041, 0.7541, 0.1741], ["Ge", 0.2459, 0.4959, 0.1741], ["Ge", 0.5041, 0.2541, 0.1741], ["Ge", 0.7459, 0.9959, 0.1741], ["Ge", 0.5041, 0.7541, 0.1741], ["Ge", 0.7459, 0.4959, 0.1741], ["Ge", 0.125, 0.125, 0.132], ["Ge", 0.375, 0.375, 0.132], ["Ge", 0.125, 0.625, 0.132], ["Ge", 0.375, 0.875, 0.132], ["Ge", 0.625, 0.125, 0.132], ["Ge", 0.875, 0.375, 0.132], ["Ge", 0.625, 0.625, 0.132], ["Ge", 0.875, 0.875, 0.132], ["Ge", 0.0027, 0.9985, 0.0923], ["Ge", 0.2462, 0.2503, 0.0869], ["Ge", 0.0005, 0.5002, 0.0874], ["Ge", 0.2405, 0.7597, 0.0881], ["Ge", 0.4981, 0.9966, 0.0899], ["Ge", 0.7458, 0.2569, 0.09], ["Ge", 0.4931, 0.5048, 0.0894], ["Ge", 0.7522, 0.7484, 0.0889], ["Ge", 0.1243, 0.3733, 0.0434], ["Sn", 0.3654, 0.1068, 0.0379], ["Ge", 0.1419, 0.9118, 0.0473], ["Sn", 0.365, 0.629, 0.0388], ["Ge", 0.6126, 0.3767, 0.0486], ["Sn", 0.8642, 0.1136, 0.0459], ["Ge", 0.6233, 0.8753, 0.0493], ["Sn", 0.8687, 0.6215, 0.0362], ["Ge", 0.9986, 0.2424, 0.004], ["Ge", 0.302, 0.9749, 0.9749], ["Ge", 0.9986, 0.7974, 0.0058], ["Ge", 0.2283, 0.4942, 0.9904], ["Ge", 0.5338, 0.23, 0.0022], ["Ge", 0.7031, 0.0171, 0.0012], ["Ge", 0.5315, 0.7464, 0.999], ["Ge", 0.6899, 0.5158, 0.9986], ["O", 0.1498, 0.7245, 0.7241], ["O", 0.4569, 0.1417, 0.8475], ["O", 0.1023, 0.6334, 0.8632], ["O", 0.3697, 0.3485, 0.4592], ["P", 0.8308, 0.65, 0.6316], ["P", 0.5173, 0.9405, 0.9368], ["P", 0.136, 0.7641, 0.8693], ["O", 0.25, 0.7886, 0.8499], ["O", 0.6816, 0.8887, 0.4824], ["O", 0.9242, 0.4596, 0.9059], ["O", 0.136, 0.6001, 0.7895], ["Ti", 0.916, 0.3705, 0.8], ["O", 0.7031, 0.9015, 0.8329], ["P", 0.857, 0.9065, 0.9291], ["O", 0.7757, 0.6583, 0.676], ["O", 0.6185, 0.3499, 0.5608], ["O", 0.1074, 0.6981, 0.9826], ["O", 0.0427, 0.0778, 0.7466], ["O", 0.3819, 0.5697, 0.4872], ["O", 0.4315, 0.3471, 0.822], ["O", 0.2135, 0.3751, 0.6622], ["O", 0.5202, 0.5009, 0.9687], ["Ti", 0.5679, 0.0126, 0.8452], ["O", 0.7332, 0.6844, 0.747], ["O", 0.8054, 0.5516, 0.5494], ["O", 0.0302, 0.5815, 0.5623], ["O", 0.1574, 0.7737, 0.9156], ["Ti", 0.7091, 0.7717, 0.7969], ["O", 0.7452, 0.4662, 0.9493], ["O", 0.3503, 0.0776, 0.6894], ["O", 0.3624, 0.3004, 0.7113], ["O", 0.2514, 0.8102, 0.4751], ["O", 0.9288, 0.351, 0.5371], ["O", 0.6572, 0.664, 0.991], ["O", 0.9853, 0.2428, 0.8238], ["P", 0.5171, 0.8723, 0.7413], ["O", 0.0697, 0.9256, 0.4905], ["O", 0.5003, 0.7844, 0.5124], ["O", 0.2548, 0.9221, 0.6435], ["O", 0.1593, 0.2464, 0.7236], ["O", 0.4364, 0.6365, 0.8385], ["P", 0.1379, 0.1017, 0.9403], ["Ti", 0.0745, 0.5578, 0.7361], ["Ti", 0.4332, 0.1468, 0.7331], ["O", 0.3888, 0.968, 0.9285], ["O", 0.755, 0.9439, 0.9553], ["P", 0.6202, 0.7829, 0.4997], ["O", 0.6733, 0.1697, 0.995], ["Ti", 0.865, 0.8876, 0.8499], ["P", 0.7451, 0.9444, 0.7095], ["O", 0.9851, 0.4467, 0.7577], ["Ti", 0.1767, 0.6411, 0.5683], ["O", 0.5968, 0.4653, 0.8565], ["O", 0.0646, 0.5217, 0.6793], ["O", 0.1941, 0.564, 0.6205], ["P", 0.0664, 0.1549, 0.7078], ["P", 0.4477, 0.4086, 0.9497], ["P", 0.9167, 0.3394, 0.4903], ["O", 0.5896, 0.5679, 0.5525], ["P", 0.8257, 0.7075, 0.7163], ["Ti", 0.9376, 0.4688, 0.5755], ["O", 0.2723, 0.611, 0.947], ["O", 0.8635, 0.5239, 0.625], ["O", 0.0501, 0.4038, 0.6141], ["O", 0.4214, 0.4457, 0.5472], ["O", 0.5697, 0.438, 0.4916], ["P", 0.7051, 0.532, 0.8472], ["O", 0.9339, 0.9924, 0.8058], ["O", 0.5073, 0.2893, 0.9509], ["Ti", 0.106, 0.2034, 0.8549], ["P", 0.0199, 0.3903, 0.9304], ["O", 0.1358, 0.0746, 0.6786], ["O", 0.2429, 0.1696, 0.9508], ["O", 0.2611, 0.2391, 0.8455], ["O", 0.4157, 0.4382, 0.9054], ["O", 0.296, 0.7984, 0.7735], ["Ti", 0.7126, 0.1627, 0.763], ["O", 0.7851, 0.3175, 0.4819], ["O", 0.8917, 0.834, 0.4518], ["O", 0.2143, 0.5113, 0.5332], ["O", 0.669, 0.6406, 0.8246], ["O", 0.9396, 0.657, 0.7269], ["O", 0.7986, 0.4633, 0.8262], ["O", 0.6589, 0.6891, 0.4674], ["O", 0.9547, 0.8704, 0.9576], ["Ti", 0.4247, 0.4839, 0.8531], ["Ti", 0.3928, 0.7759, 0.8191], ["O", 0.2146, 0.453, 0.7328], ["O", 0.9444, 0.335, 0.9634], ["O", 0.3788, 0.1536, 0.5352], ["O", 0.9638, 0.2065, 0.691], ["P", 0.1385, 0.5383, 0.8301], ["O", 0.8852, 0.6368, 0.9474], ["O", 0.8556, 0.7691, 0.8115], ["O", 0.6163, 0.1455, 0.4587], ["O", 0.2566, 0.9752, 0.5231], ["O", 0.8889, 0.9983, 0.8974], ["O", 0.7609, 0.5814, 0.887], ["O", 0.163, 0.9737, 0.9516], ["O", 0.8432, 0.8436, 0.7124], ["O", 0.2923, 0.8103, 0.9744], ["P", 0.7066, 0.6286, 0.5604], ["O", 0.8071, 0.2822, 0.7739], ["O", 0.0958, 0.8843, 0.774], ["O", 0.1094, 0.4684, 0.9488], ["O", 0.3317, 0.3903, 0.9721], ["O", 0.794, 0.0486, 0.7323], ["P", 0.1946, 0.8251, 0.7467], ["O", 0.4754, 0.8233, 0.7039], ["P", 0.2429, 0.3479, 0.708], ["O", 0.9452, 0.4656, 0.4762], ["O", 0.6949, 0.9571, 0.67], ["O", 0.9152, 0.7403, 0.6243], ["P", 0.5572, 0.4353, 0.5375], ["O", 0.4703, 0.9922, 0.7538], ["O", 0.8215, 0.8097, 0.8989], ["O", 0.4225, 0.0095, 0.4778], ["O", 0.1366, 0.0686, 0.8147], ["O", 0.5216, 0.7894, 0.7789], ["P", 0.3428, 0.5455, 0.5294], ["O", 0.7044, 0.7446, 0.5385], ["O", 0.0307, 0.1331, 0.9657], ["P", 0.0518, 0.0089, 0.7878], ["O", 0.9906, 0.2513, 0.4704], ["O", 0.7112, 0.6618, 0.6062], ["P", 0.252, 0.9949, 0.6786], ["O", 0.1553, 0.7908, 0.5426], ["O", 0.0716, 0.3095, 0.8997], ["P", 0.1811, 0.873, 0.5075], ["O", 0.2312, 0.9307, 0.7209], ["O", 0.0467, 0.4481, 0.8334], ["O", 0.3604, 0.1815, 0.7816], ["P", 0.8299, 0.5428, 0.9258], ["O", 0.2444, 0.14, 0.474], ["O", 0.5867, 0.9833, 0.9002], ["O", 0.1142, 0.6255, 0.4535], ["O", 0.3408, 0.6486, 0.5586], ["P", 0.1258, 0.4708, 0.643], ["O", 0.1038, 0.0942, 0.8953], ["O", 0.5789, 0.1931, 0.7333], ["P", 0.2106, 0.723, 0.9552], ["O", 0.5319, 0.8103, 0.9459], ["O", 0.656, 0.1054, 0.8078], ["O", 0.5492, 0.0074, 0.9745], ["O", 0.4594, 0.9041, 0.8397], ["O", 0.6587, 0.8938, 0.7438], ["P", 0.3792, 0.2252, 0.8249], ["O", 0.258, 0.4964, 0.842], ["O", 0.037, 0.8392, 0.8586], ["P", 0.3339, 0.0803, 0.5036]]}, "definitions": "The barrier for holes is the channel's valence edge less the insulator's, and that for electrons is the insulator's conduction edge less the channel's. By our own rule, the glass's valence edge passes over one filled level for every 20 anions, which in oxides usually puts it 0.2 to 0.7 eV under the highest, and with nitrogen can put it further. Its conduction edge passes over up to as many empty levels that are spread over fewer than ten atoms.", "notes_on_the_results": {"caveats": ["The channel has next to no gap in this calculation, and any that the real one has would lower the barrier for electrons."], "why_null": "Most of this design's stacks have no gap, so charge can cross their interfaces and pin the line-up. The mean barriers are left null, as are those of each stack with no gap."}, "run_times": ["r²SCAN and HSE06 on the channel's crystal in our DFT code (8 atoms): 55 s on 16 vCPUs (Intel Xeon).", "melt, quench and vibrations of the glass with PET-MAD, 6 runs (107 atoms): 1,302 to 2,799 s each on 4 vCPUs (AMD EPYC, Intel Xeon).", "r²SCAN relaxation of the glass in our DFT code, 6 runs (107 atoms): 359 to 962 s each on 16 vCPUs (AMD EPYC).", "levels of the glass in our DFT code, once with HSE06 and twice with dielectric-dependent PBE0, 6 runs (107 atoms): 219 to 554 s each on 16 vCPUs (AMD EPYC, Intel Xeon).", "melt and quench of the insulator on the channel with PET-MAD, 10 runs (238 atoms): 815 to 1,969 s each on 16 vCPUs (AMD EPYC, Intel Xeon).", "r²SCAN relaxation of the stack in our DFT code, 10 runs (238 atoms): 345 to 778 s each on 16 vCPUs (AMD EPYC, Intel Xeon)."]}